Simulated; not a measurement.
{"formula": "NaSc4F12", "space_group": "I4/mmm", "property": "orbital make-up of the electronic states", "method": {"name": "r²SCAN, with Löwdin's projections of the states", "program": "our DFT code", "known_error": "In our tests on 61 crystals, our DFT code and VASP agreed within 0.05 eV on a centre and 1 point on a share nine times in ten, but another choice of orbitals often changes a share by 10 to 60% of itself, and typically moves a centre by 0.1 eV, or by 0.3 for an early metal's d and 0.7 for a metal's p."}, "notes": ["Our DFT code projects the states on free atoms' orbitals, made orthogonal by Löwdin's method, and our own script averages over energy, so counts and shares are approximate.", "A shell's centre is the mean energy of the middle 80% of its filled states, over all its element's atoms, and its marks are the means around their 10% and 90% points. Its count includes its share of the bonds, so a formally empty shell has one too.", "What a shell has below the lowest energy that is counted, as in the 2s bands of N, O and F, is left out, so its count can be short.", "Energies are from the Fermi level, and states are counted down to −12 eV. A shell may have gaps between its marks, so its centre is a mean and needn't be a level. Weight in a distant band can pull a mark far out, and the centre too.", "Densities of states are of both spins, and are converged to about 5%, except beside narrow peaks and in dips. Those at the Fermi level are averaged over about 0.1 eV, so beside a steep edge they take in its tail.", "The rest of the states lies in shells that aren't named, such as most elements' outer s, or in no orbital, as between the atoms. Most metals' empty p shells aren't projected on, so their neighbours' counts and shares take in part of that weight.", "The d shell of Sc is wide enough to take in part of the neighbours' states, so its weight in the filled states and at the Fermi level can be too high.", "The remaining notes are on the crystal's structure and ground state.", "Without a U, r²SCAN can turn an insulating oxide or halide with moments into a metal.", "r²SCAN can give a metal moments that are too large, or that the real one lacks, and can choose the wrong order."], "caution": "The crystal's structure or ground state is in some doubt; see the notes after the results.", "values": {"filled_shells": {"Sc 3d": {"electrons_per_atom": 1.1, "centre_eV": -7.93, "lower_mark_eV": -10.1, "upper_mark_eV": -0.1}, "F 2p": {"electrons_per_atom": 5.6, "centre_eV": -8.79, "lower_mark_eV": -9.9, "upper_mark_eV": -7.9}}, "states_at_the_fermi_level_per_eV_per_atom": 0.28, "mean_states_per_eV_per_atom_in_ranges_from_the_fermi_level": {"−1.5 to 0 eV": 0.04, "−0.3 to 0 eV": 0.16, "0 to 0.3 eV": 0.68, "0 to 1.5 eV": 0.91}, "shares_at_the_fermi_level_percent": {"Sc 3d": 96, "F 2p": 3, "the rest": 1}, "states_at_the_fermi_level_per_eV_per_atom_of_its_element": {"Sc 3d": 1.15, "F 2p": 0.014}}, "structure": {"cell": {"a": 8.039, "c": 7.874}, "sites": [["Na", "2a", 0, 0, 0], ["Sc", "8f", 0.25, 0.25, 0.25], ["F", "8h", 0.2931, 0.2931, 0], ["F", "16n", 0, 0.2435, 0.1944]], "relaxed_in": "r²SCAN", "starting_structure": "a calculated one from the Alexandria database"}, "ground_state": {"method": "r²SCAN", "program": "our DFT code", "energy_above_hull_meV_per_atom": 39, "magnetic_order": "ferromagnetic", "kind_of_order_is_decided_in_this_method": false}, "notes_on_the_results": {"notes": ["Within 1.5 eV of the Fermi level the density of states, per eV and atom and averaged over about 0.1 eV, is highest (1.56) at +0.65 eV. It stays above half of that from +0.18 to +1.08 eV. Unaveraged, it is under 0.002, as in a gap or a very light band, from about −7.63 to −0.43 eV.", "The remaining notes are on the crystal's structure and ground state.", "The magnetic order is undecided, since the lowest states are too close to rank with confidence.", "The ground state's Fermi level lies about 0.4 eV above a gap of about 7.2 eV, with 1 electron between them for every 17 atoms."]}, "run_times": {"this_property": ["Our DFT code, r²SCAN single point with density of states (17 atoms, 7×7×7 k-mesh, 12×12×12 k-mesh for the density of states, spin-polarised): 70 s on 16 vCPUs (Intel Xeon)."]}}